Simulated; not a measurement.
{"material": "monolayer SnS on Ru(10-11)", "family": "contacts to monolayer semiconductors", "design": {"channel": "SnS", "contact": "Ru", "face": "(10-11)"}, "system": "monolayer SnS on Ru(10-11)", "channel": "SnS", "contact": "Ru", "contact_structure": "hcp", "contact_face": "(10-11)", "method": "One unstrained sheet on a slab of the contact, relaxed in r²SCAN+rVV10 by our DFT code, with 0.1 eV of Gaussian smearing, from a structure that the learned potential PET-MAD had chosen and relaxed. The free sheet's HSE06 band edges, with spin–orbit shifts from r²SCAN in VASP, are placed by the electrostatic potential at the sheet's innermost atoms. The values are the cells' weighted mean.", "check_against_measurements": {"summary": "Against published spectra of 18 monolayers on clean conductors (such as those of Bruix et al.), hole barriers were 0.20 eV off (root mean square, and 0.64 at worst), and the change from one channel to another 0.13 eV off, while three monolayer transistors' electron barriers (Xing et al. and Liu et al.) were 0.16 to 0.63 eV under the calculated ones. The change from one contact to another is much less sure: in those spectra it was 0.23 eV off, no better than predicting no change (0.20), and in devices, mostly of thicker flakes that were calculated as one sheet, it was 0.34 eV off against 0.42, a gain that rests on one laboratory's series, with only 5 of 14 large calculated changes measured at half their size or more. One more measured contact gave no result, as its relaxation didn't settle. A later comparison, with one spectrum each of MoSSe, WSSe, PtTe₂, phosphorene, arsenene and PbI₂ (such as that of Sakano et al.), was worse: their hole barriers were 0.38 eV off (0.73 for phosphorene), and a change of channel 0.41 eV, against 0.73 for predicting none. Beyond those, only the dichalcogenides of Mo and W, PtSe₂, InSe and GaSe were compared. The other properties, the metallic compounds and most of the other contacts weren't.", "properties": {"electron barrier": {"bar": "missed, with an error of 0.23 eV in a change of contact in spectra, against 0.20 for predicting no change, though it met the bar in devices and, over all the spectra, for a change of channel", "least_change_taken_as_resolved": "0.45 eV"}, "hole barrier": {"bar": "missed, with an error of 0.23 eV in a change of contact in spectra, against 0.20 for predicting no change, though it met the bar in devices and, over all the spectra, for a change of channel", "least_change_taken_as_resolved": "0.45 eV"}}, "failed": {"a barrier's change between two contacts, against spectra": "an error in a change of 0.23 eV, against a bar of 0.40 and 0.20 for predicting no change, though it beat that against devices"}}, "limits": "This is an ideal, clean and static contact to an undoped sheet, unlike a metal that is evaporated straight onto one. The free sheet's edges are moved rigidly, which leaves out the contact's screening of the gap and the mixing of their states. Barriers read from transistors can be far lower. Only pure Fe, Co and Ni have spin, and no charge density wave is looked for, though a contact's free top layer can relax into one. The sheet can shift one thin slab's work function by up to about 0.3 eV.", "caution": "Some of these results are doubtful; see the notes after them.", "definitions": "The electron barrier is the sheet's conduction edge less the Fermi level, and the hole barrier the Fermi level less its valence edge. The spacing is between the two facing planes of atoms. The work of separation parts the two without letting either relax.", "free_sheet": {"structure": "puckered", "lattice_A": [3.959, 4.351], "ionisation_energy_eV": 5.134, "electron_affinity_eV": 2.996}, "values": {"electron_barrier_eV": 0.822, "hole_barrier_eV": 1.316, "work_function_of_slab_underside_eV": 5.072, "vacuum_level_change_on_adding_sheet_eV": -0.893, "rigid_work_of_separation_J_per_m2": 3.111, "spacing_between_outer_planes_A": 2.062}, "cells": [{"contact_thickness": "10 planes", "contact_strains": [0.0132, -0.0253], "area_A2": 155.03, "weight": 0.5, "values": {"electron_barrier_eV": 0.812, "hole_barrier_eV": 1.326, "work_function_of_slab_underside_eV": 5.078, "vacuum_level_change_on_adding_sheet_eV": -0.908, "rigid_work_of_separation_J_per_m2": 3.123, "spacing_between_outer_planes_A": 2.061}, "largest_force_eV_per_A": 0.037, "structure_from_learned_potential": {"cell_A": [[11.878, 4.351, 0.0], [0.0, 13.052, 0.0], [0.0, 0.0, 28.578]], "symbols": ["Sn", "Sn", "S", "S", "Sn", "Sn", "S", "S", "Sn", "Sn", "S", "S", "Sn", "Sn", "S", "S", "Sn", "Sn", "S", "S", "Sn", "Sn", "S", "S", "Sn", "Sn", "S", "S", "Sn", "Sn", "S", "S", "Sn", "Sn", "S", "S", "Ru", "Ru", "Ru", "Ru", "Ru", "Ru", "Ru", "Ru", "Ru", "Ru", "Ru", "Ru", "Ru", "Ru", "Ru", "Ru", "Ru", "Ru", "Ru", "Ru", "Ru", "Ru", "Ru", "Ru", "Ru", "Ru", "Ru", "Ru", "Ru", "Ru", "Ru", "Ru", "Ru", "Ru", "Ru", "Ru", "Ru", "Ru", "Ru", "Ru", "Ru", "Ru", "Ru", "Ru", "Ru", "Ru", "Ru", "Ru", "Ru", "Ru", "Ru", "Ru", "Ru", "Ru", "Ru", "Ru", "Ru", "Ru", "Ru", "Ru", "Ru", "Ru", "Ru", "Ru", "Ru", "Ru", "Ru", "Ru", "Ru", "Ru", "Ru", "Ru", "Ru", "Ru", "Ru", "Ru", "Ru", "Ru", "Ru", "Ru", "Ru", "Ru", "Ru", "Ru", "Ru", "Ru", "Ru", "Ru", "Ru", "Ru", "Ru", "Ru", "Ru", "Ru", "Ru", "Ru", "Ru", "Ru", "Ru", "Ru", "Ru", "Ru", "Ru", "Ru", "Ru", "Ru", "Ru", "Ru", "Ru", "Ru", "Ru", "Ru", "Ru", "Ru", "Ru", "Ru", "Ru", "Ru", "Ru", "Ru"], "positions_A": [[1.632, 0.926, 17.432], [2.638, 3.858, 20.189], [0.714, 1.842, 20.829], [3.34, 4.326, 17.463], [0.466, 5.826, 17.605], [2.786, 8.09, 20.452], [0.918, 6.351, 20.066], [3.312, 7.879, 17.919], [0.712, 9.582, 17.49], [2.792, 12.229, 19.733], [1.059, 10.277, 19.84], [3.452, 11.625, 17.13], [5.296, 5.972, 17.714], [6.774, 7.75, 21.204], [5.051, 5.836, 20.368], [7.341, 7.801, 18.708], [5.469, 9.377, 17.629], [6.492, 12.308, 20.202], [4.904, 10.159, 19.95], [6.706, 12.108, 17.456], [4.524, 14.932, 17.562], [6.758, 16.833, 20.531], [4.736, 15.175, 20.063], [7.381, 17.366, 18.02], [9.678, 6.229, 17.652], [10.916, 8.041, 21.474], [8.962, 6.304, 21.578], [10.84, 8.393, 18.849], [8.888, 9.81, 18.062], [10.349, 12.66, 20.438], [8.543, 10.726, 20.427], [10.632, 12.215, 17.873], [7.792, 14.667, 17.508], [10.486, 17.776, 20.116], [8.472, 14.437, 19.862], [10.505, 16.378, 17.129], [0.032, -0.012, 15.531], [6.041, 15.193, 15.472], [1.031, 2.55, 15.457], [7.023, 4.66, 15.56], [2.068, 5.014, 15.601], [8.036, 7.226, 15.539], [3.074, 7.589, 15.514], [8.997, 9.764, 15.46], [4.034, 10.115, 15.447], [10.024, 12.293, 15.524], [5.066, 12.637, 15.77], [10.989, 14.847, 15.488], [2.465, 12.179, 15.157], [8.476, 14.31, 15.074], [3.447, 1.619, 15.141], [9.393, 3.82, 15.136], [4.465, 4.169, 15.172], [10.406, 6.38, 15.12], [5.499, 6.719, 15.172], [11.375, 8.904, 15.17], [6.469, 9.231, 15.143], [0.539, 7.091, 15.121], [7.466, 11.81, 15.183], [1.524, 9.588, 15.085], [0.537, 11.405, 13.478], [6.476, 13.58, 13.478], [1.527, 0.891, 13.478], [7.466, 3.066, 13.478], [2.517, 3.429, 13.478], [8.456, 5.604, 13.478], [3.506, 5.967, 13.478], [9.446, 8.142, 13.478], [4.496, 8.505, 13.478], [10.435, 10.68, 13.478], [5.486, 11.042, 13.478], [11.425, 13.218, 13.478], [2.936, 10.526, 13.121], [8.875, 12.702, 13.121], [3.926, 13.064, 13.121], [9.865, 15.239, 13.121], [4.916, 2.55, 13.121], [10.855, 4.725, 13.121], [5.906, 5.088, 13.121], [11.845, 7.263, 13.121], [6.895, 7.626, 13.121], [0.956, 5.45, 13.121], [7.885, 10.164, 13.121], [1.946, 7.988, 13.121], [1.074, 9.758, 11.39], [7.013, 11.933, 11.39], [2.064, 12.296, 11.39], [8.003, 14.471, 11.39], [3.054, 1.782, 11.39], [8.993, 3.957, 11.39], [4.044, 4.32, 11.39], [9.982, 6.495, 11.39], [5.033, 6.858, 11.39], [10.972, 9.033, 11.39], [6.023, 9.396, 11.39], [0.084, 7.22, 11.39], [3.473, 8.879, 11.05], [9.412, 11.055, 11.05], [4.463, 11.417, 11.05], [10.402, 13.592, 11.05], [5.453, 13.955, 11.05], [11.392, 16.13, 11.05], [6.443, 3.441, 11.05], [0.504, 1.266, 11.05], [7.432, 5.979, 11.05], [1.493, 3.804, 11.05], [8.422, 8.517, 11.05], [2.483, 6.342, 11.05], [1.611, 8.111, 9.294], [7.55, 10.286, 9.294], [2.601, 10.649, 9.294], [8.54, 12.824, 9.294], [3.591, 13.187, 9.294], [9.53, 15.362, 9.294], [4.58, 2.673, 9.294], [10.52, 4.848, 9.294], [5.57, 5.211, 9.294], [11.509, 7.386, 9.294], [6.56, 7.749, 9.294], [0.621, 5.573, 9.294], [4.01, 7.232, 8.983], [9.949, 9.408, 8.983], [5.0, 9.77, 8.983], [10.939, 11.946, 8.983], [5.99, 12.308, 8.983], [0.051, 10.133, 8.983], [6.98, 14.846, 8.983], [1.041, 12.671, 8.983], [7.969, 4.332, 8.983], [2.03, 2.157, 8.983], [8.959, 6.87, 8.983], [3.02, 4.695, 8.983], [2.148, 6.464, 7.279], [8.087, 8.64, 7.279], [3.138, 9.002, 7.279], [9.077, 11.178, 7.279], [4.128, 11.54, 7.279], [10.067, 13.715, 7.279], [5.118, 14.078, 7.279], [11.056, 16.253, 7.279], [6.107, 3.564, 7.279], [0.168, 1.389, 7.279], [7.097, 6.102, 7.279], [1.158, 3.926, 7.279], [4.547, 5.586, 7.0], [10.486, 7.761, 7.0], [5.537, 8.123, 7.0], [11.476, 10.299, 7.0], [6.527, 10.661, 7.0], [0.588, 8.486, 7.0], [7.517, 13.199, 7.0], [1.578, 11.024, 7.0], [8.506, 15.737, 7.0], [2.567, 13.562, 7.0], [9.496, 5.223, 7.0], [3.557, 3.048, 7.0]]}, "structure_after_dft": {"cell_A": [[11.878, 4.351, 0.0], [0.0, 13.052, 0.0], [0.0, 0.0, 28.578]], "symbols": ["Sn", "Sn", "S", "S", "Sn", "Sn", "S", "S", "Sn", "Sn", "S", "S", "Sn", "Sn", "S", "S", "Sn", "Sn", "S", "S", "Sn", "Sn", "S", "S", "Sn", "Sn", "S", "S", "Sn", "Sn", "S", "S", "Sn", "Sn", "S", "S", "Ru", "Ru", "Ru", "Ru", "Ru", "Ru", "Ru", "Ru", "Ru", "Ru", "Ru", "Ru", "Ru", "Ru", "Ru", "Ru", "Ru", "Ru", "Ru", "Ru", "Ru", "Ru", "Ru", "Ru", "Ru", "Ru", "Ru", "Ru", "Ru", "Ru", "Ru", "Ru", "Ru", "Ru", "Ru", "Ru", "Ru", "Ru", "Ru", "Ru", "Ru", "Ru", "Ru", "Ru", "Ru", "Ru", "Ru", "Ru", "Ru", "Ru", "Ru", "Ru", "Ru", "Ru", "Ru", "Ru", "Ru", "Ru", "Ru", "Ru", "Ru", "Ru", "Ru", "Ru", "Ru", "Ru", "Ru", "Ru", "Ru", "Ru", "Ru", "Ru", "Ru", "Ru", "Ru", "Ru", "Ru", "Ru", "Ru", "Ru", "Ru", "Ru", "Ru", "Ru", "Ru", "Ru", "Ru", "Ru", "Ru", "Ru", "Ru", "Ru", "Ru", "Ru", "Ru", "Ru", "Ru", "Ru", "Ru", "Ru", "Ru", "Ru", "Ru", "Ru", "Ru", "Ru", "Ru", "Ru", "Ru", "Ru", "Ru", "Ru", "Ru", "Ru", "Ru", "Ru", "Ru", "Ru", "Ru", "Ru"], "positions_A": [[1.637, 0.912, 17.376], [2.565, 3.89, 20.368], [0.64, 2.037, 20.853], [3.182, 4.244, 17.586], [0.247, 5.651, 17.485], [2.656, 7.975, 20.374], [0.954, 6.072, 19.886], [3.438, 7.635, 17.889], [0.377, 8.993, 17.258], [2.581, 11.886, 19.716], [0.934, 9.881, 19.563], [3.388, 11.573, 17.09], [5.285, 5.754, 17.658], [6.738, 7.566, 21.26], [5.046, 5.733, 20.412], [7.172, 7.665, 18.729], [5.355, 9.247, 17.605], [6.391, 12.274, 20.217], [4.71, 10.224, 19.878], [6.647, 12.122, 17.424], [4.508, 14.97, 17.522], [6.625, 16.666, 20.655], [4.654, 14.98, 19.964], [7.368, 17.198, 18.191], [9.451, 6.061, 17.576], [10.734, 8.167, 21.421], [8.963, 6.209, 21.576], [10.638, 8.287, 18.804], [8.679, 9.644, 18.036], [10.142, 12.496, 20.492], [8.332, 10.563, 20.433], [10.238, 11.992, 17.943], [7.757, 14.582, 17.517], [10.543, 17.844, 20.061], [8.508, 14.407, 19.874], [10.586, 16.374, 17.096], [0.016, -0.032, 15.48], [6.01, 15.222, 15.422], [0.98, 2.569, 15.414], [6.991, 4.666, 15.496], [2.053, 4.979, 15.614], [7.976, 7.239, 15.496], [3.052, 7.61, 15.49], [8.946, 9.775, 15.423], [4.001, 10.12, 15.439], [9.948, 12.278, 15.466], [4.998, 12.651, 15.779], [10.955, 14.853, 15.46], [2.458, 12.179, 15.123], [8.419, 14.324, 15.07], [3.412, 1.633, 15.123], [9.386, 3.82, 15.14], [4.437, 4.195, 15.131], [10.373, 6.376, 15.1], [5.444, 6.723, 15.132], [11.332, 8.916, 15.141], [6.431, 9.246, 15.121], [0.524, 7.079, 15.158], [7.392, 11.82, 15.176], [1.491, 9.616, 15.054], [0.537, 11.405, 13.478], [6.476, 13.58, 13.478], [1.527, 0.891, 13.478], [7.466, 3.066, 13.478], [2.517, 3.429, 13.478], [8.456, 5.604, 13.478], [3.506, 5.967, 13.478], [9.446, 8.142, 13.478], [4.496, 8.505, 13.478], [10.435, 10.68, 13.478], [5.486, 11.042, 13.478], [11.425, 13.218, 13.478], [2.936, 10.526, 13.111], [8.875, 12.702, 13.111], [3.926, 13.064, 13.111], [9.865, 15.239, 13.111], [4.916, 2.55, 13.111], [10.855, 4.725, 13.111], [5.906, 5.088, 13.111], [11.845, 7.263, 13.111], [6.895, 7.626, 13.111], [0.956, 5.45, 13.111], [7.885, 10.164, 13.111], [1.946, 7.988, 13.111], [1.074, 9.758, 11.396], [7.013, 11.933, 11.396], [2.064, 12.296, 11.396], [8.003, 14.471, 11.396], [3.054, 1.782, 11.396], [8.993, 3.957, 11.396], [4.044, 4.32, 11.396], [9.982, 6.495, 11.396], [5.033, 6.858, 11.396], [10.972, 9.033, 11.396], [6.023, 9.396, 11.396], [0.084, 7.22, 11.396], [3.473, 8.879, 11.056], [9.412, 11.055, 11.056], [4.463, 11.417, 11.056], [10.402, 13.592, 11.056], [5.453, 13.955, 11.056], [11.392, 16.13, 11.056], [6.443, 3.441, 11.056], [0.504, 1.266, 11.056], [7.432, 5.979, 11.056], [1.493, 3.804, 11.056], [8.422, 8.517, 11.056], [2.483, 6.342, 11.056], [1.611, 8.111, 9.316], [7.55, 10.286, 9.316], [2.601, 10.649, 9.316], [8.54, 12.824, 9.316], [3.591, 13.187, 9.316], [9.53, 15.362, 9.316], [4.58, 2.673, 9.316], [10.52, 4.848, 9.316], [5.57, 5.211, 9.316], [11.509, 7.386, 9.316], [6.56, 7.749, 9.316], [0.621, 5.573, 9.316], [4.01, 7.232, 8.985], [9.949, 9.408, 8.985], [5.0, 9.77, 8.985], [10.939, 11.946, 8.985], [5.99, 12.308, 8.985], [0.051, 10.133, 8.985], [6.98, 14.846, 8.985], [1.041, 12.671, 8.985], [7.969, 4.332, 8.985], [2.03, 2.157, 8.985], [8.959, 6.87, 8.985], [3.02, 4.695, 8.985], [2.148, 6.464, 7.322], [8.087, 8.64, 7.322], [3.138, 9.002, 7.322], [9.077, 11.178, 7.322], [4.128, 11.54, 7.322], [10.067, 13.715, 7.322], [5.118, 14.078, 7.322], [11.056, 16.253, 7.322], [6.107, 3.564, 7.322], [0.168, 1.389, 7.322], [7.097, 6.102, 7.322], [1.158, 3.926, 7.322], [4.547, 5.586, 7.032], [10.486, 7.761, 7.032], [5.537, 8.123, 7.032], [11.476, 10.299, 7.032], [6.527, 10.661, 7.032], [0.588, 8.486, 7.032], [7.517, 13.199, 7.032], [1.578, 11.024, 7.032], [8.506, 15.737, 7.032], [2.567, 13.562, 7.032], [9.496, 5.223, 7.032], [3.557, 3.048, 7.032]]}}, {"contact_thickness": "12 planes", "contact_strains": [0.0132, -0.0253], "area_A2": 155.03, "weight": 0.5, "values": {"electron_barrier_eV": 0.831, "hole_barrier_eV": 1.306, "work_function_of_slab_underside_eV": 5.065, "vacuum_level_change_on_adding_sheet_eV": -0.879, "rigid_work_of_separation_J_per_m2": 3.099, "spacing_between_outer_planes_A": 2.063}, "largest_force_eV_per_A": 0.023, "structure_from_learned_potential": {"cell_A": [[11.878, 4.351, 0.0], [0.0, 13.052, 0.0], [0.0, 0.0, 30.638]], "symbols": ["Sn", "Sn", "S", "S", "Sn", "Sn", "S", "S", "Sn", "Sn", "S", "S", "Sn", "Sn", "S", "S", "Sn", "Sn", "S", "S", "Sn", "Sn", "S", "S", "Sn", "Sn", "S", "S", "Sn", "Sn", "S", "S", "Sn", "Sn", "S", "S", "Ru", "Ru", "Ru", "Ru", "Ru", "Ru", "Ru", "Ru", "Ru", "Ru", "Ru", "Ru", "Ru", "Ru", "Ru", "Ru", "Ru", "Ru", "Ru", "Ru", "Ru", "Ru", "Ru", "Ru", "Ru", "Ru", "Ru", "Ru", "Ru", "Ru", "Ru", "Ru", "Ru", "Ru", "Ru", "Ru", "Ru", "Ru", "Ru", "Ru", "Ru", "Ru", "Ru", "Ru", "Ru", "Ru", "Ru", "Ru", "Ru", "Ru", "Ru", "Ru", "Ru", "Ru", "Ru", "Ru", "Ru", "Ru", "Ru", "Ru", "Ru", "Ru", "Ru", "Ru", "Ru", "Ru", "Ru", "Ru", "Ru", "Ru", "Ru", "Ru", "Ru", "Ru", "Ru", "Ru", "Ru", "Ru", "Ru", "Ru", "Ru", "Ru", "Ru", "Ru", "Ru", "Ru", "Ru", "Ru", "Ru", "Ru", "Ru", "Ru", "Ru", "Ru", "Ru", "Ru", "Ru", "Ru", "Ru", "Ru", "Ru", "Ru", "Ru", "Ru", "Ru", "Ru", "Ru", "Ru", "Ru", "Ru", "Ru", "Ru", "Ru", "Ru", "Ru", "Ru", "Ru", "Ru", "Ru", "Ru", "Ru", "Ru", "Ru", "Ru", "Ru", "Ru", "Ru", "Ru", "Ru", "Ru", "Ru", "Ru", "Ru", "Ru", "Ru", "Ru", "Ru", "Ru", "Ru", "Ru", "Ru", "Ru", "Ru", "Ru"], "positions_A": [[1.628, 0.933, 19.508], [2.644, 3.868, 22.282], [0.684, 1.854, 22.885], [3.341, 4.319, 19.553], [0.457, 5.808, 19.668], [2.767, 8.125, 22.511], [0.951, 6.323, 22.113], [3.352, 7.835, 19.993], [0.679, 9.554, 19.558], [2.821, 12.176, 21.816], [1.064, 10.25, 21.905], [3.442, 11.608, 19.194], [5.316, 5.95, 19.775], [6.775, 7.748, 23.273], [5.048, 5.853, 22.453], [7.312, 7.809, 20.764], [5.446, 9.371, 19.699], [6.502, 12.322, 22.265], [4.878, 10.197, 22.011], [6.688, 12.108, 19.522], [4.519, 14.939, 19.628], [6.746, 16.851, 22.625], [4.747, 15.175, 22.12], [7.392, 17.359, 20.103], [9.69, 6.225, 19.719], [10.904, 8.054, 23.542], [8.94, 6.32, 23.638], [10.824, 8.396, 20.915], [8.869, 9.814, 20.128], [10.317, 12.648, 22.512], [8.528, 10.71, 22.51], [10.61, 12.198, 19.95], [7.795, 14.68, 19.58], [10.467, 17.8, 22.193], [8.484, 14.464, 21.934], [10.504, 16.381, 19.199], [0.037, -0.014, 17.602], [6.042, 15.191, 17.539], [1.03, 2.551, 17.524], [7.03, 4.662, 17.626], [2.079, 5.006, 17.677], [8.036, 7.23, 17.608], [3.074, 7.586, 17.585], [8.999, 9.767, 17.527], [4.039, 10.116, 17.514], [10.023, 12.297, 17.59], [5.063, 12.642, 17.833], [10.988, 14.845, 17.56], [2.467, 12.176, 17.221], [8.477, 14.312, 17.143], [3.446, 1.619, 17.21], [9.397, 3.821, 17.204], [4.469, 4.172, 17.236], [10.409, 6.377, 17.185], [5.499, 6.718, 17.233], [11.379, 8.904, 17.237], [6.474, 9.231, 17.207], [0.538, 7.085, 17.195], [7.459, 11.814, 17.251], [1.528, 9.586, 17.15], [0.537, 11.405, 15.549], [6.476, 13.58, 15.549], [1.527, 0.891, 15.549], [7.466, 3.066, 15.549], [2.517, 3.429, 15.549], [8.456, 5.604, 15.549], [3.506, 5.967, 15.549], [9.446, 8.142, 15.549], [4.496, 8.505, 15.549], [10.435, 10.68, 15.549], [5.486, 11.042, 15.549], [11.425, 13.218, 15.549], [2.936, 10.526, 15.19], [8.875, 12.702, 15.19], [3.926, 13.064, 15.19], [9.865, 15.239, 15.19], [4.916, 2.55, 15.19], [10.855, 4.725, 15.19], [5.906, 5.088, 15.19], [11.845, 7.263, 15.19], [6.895, 7.626, 15.19], [0.956, 5.45, 15.19], [7.885, 10.164, 15.19], [1.946, 7.988, 15.19], [1.074, 9.758, 13.456], [7.013, 11.933, 13.456], [2.064, 12.296, 13.456], [8.003, 14.471, 13.456], [3.054, 1.782, 13.456], [8.993, 3.957, 13.456], [4.044, 4.32, 13.456], [9.982, 6.495, 13.456], [5.033, 6.858, 13.456], [10.972, 9.033, 13.456], [6.023, 9.396, 13.456], [0.084, 7.22, 13.456], [3.473, 8.879, 13.112], [9.412, 11.055, 13.112], [4.463, 11.417, 13.112], [10.402, 13.592, 13.112], [5.453, 13.955, 13.112], [11.392, 16.13, 13.112], [6.443, 3.441, 13.112], [0.504, 1.266, 13.112], [7.432, 5.979, 13.112], [1.493, 3.804, 13.112], [8.422, 8.517, 13.112], [2.483, 6.342, 13.112], [1.611, 8.111, 11.395], [7.55, 10.286, 11.395], [2.601, 10.649, 11.395], [8.54, 12.824, 11.395], [3.591, 13.187, 11.395], [9.53, 15.362, 11.395], [4.58, 2.673, 11.395], [10.52, 4.848, 11.395], [5.57, 5.211, 11.395], [11.509, 7.386, 11.395], [6.56, 7.749, 11.395], [0.621, 5.573, 11.395], [4.01, 7.232, 11.051], [9.949, 9.408, 11.051], [5.0, 9.77, 11.051], [10.939, 11.946, 11.051], [5.99, 12.308, 11.051], [0.051, 10.133, 11.051], [6.98, 14.846, 11.051], [1.041, 12.671, 11.051], [7.969, 4.332, 11.051], [2.03, 2.157, 11.051], [8.959, 6.87, 11.051], [3.02, 4.695, 11.051], [2.148, 6.464, 9.292], [8.087, 8.64, 9.292], [3.138, 9.002, 9.292], [9.077, 11.178, 9.292], [4.128, 11.54, 9.292], [10.067, 13.715, 9.292], [5.118, 14.078, 9.292], [11.056, 16.253, 9.292], [6.107, 3.564, 9.292], [0.168, 1.389, 9.292], [7.097, 6.102, 9.292], [1.158, 3.926, 9.292], [4.547, 5.586, 8.984], [10.486, 7.761, 8.984], [5.537, 8.123, 8.984], [11.476, 10.299, 8.984], [6.527, 10.661, 8.984], [0.588, 8.486, 8.984], [7.517, 13.199, 8.984], [1.578, 11.024, 8.984], [8.506, 15.737, 8.984], [2.567, 13.562, 8.984], [9.496, 5.223, 8.984], [3.557, 3.048, 8.984], [2.685, 4.817, 7.281], [8.624, 6.993, 7.281], [3.675, 7.355, 7.281], [9.614, 9.531, 7.281], [4.665, 9.893, 7.281], [10.604, 12.068, 7.281], [5.654, 12.431, 7.281], [11.593, 14.606, 7.281], [6.644, 14.969, 7.281], [0.705, 12.794, 7.281], [7.634, 4.455, 7.281], [1.695, 2.28, 7.281], [5.084, 3.939, 7.0], [11.023, 6.114, 7.0], [6.074, 6.476, 7.0], [0.135, 4.301, 7.0], [7.064, 9.014, 7.0], [1.125, 6.839, 7.0], [8.054, 11.552, 7.0], [2.115, 9.377, 7.0], [9.043, 14.09, 7.0], [3.104, 11.915, 7.0], [10.033, 16.628, 7.0], [4.094, 14.453, 7.0]]}, "structure_after_dft": {"cell_A": [[11.878, 4.351, 0.0], [0.0, 13.052, 0.0], [0.0, 0.0, 30.638]], "symbols": ["Sn", "Sn", "S", "S", "Sn", "Sn", "S", "S", "Sn", "Sn", "S", "S", "Sn", "Sn", "S", "S", "Sn", "Sn", "S", "S", "Sn", "Sn", "S", "S", "Sn", "Sn", "S", "S", "Sn", "Sn", "S", "S", "Sn", "Sn", "S", "S", "Ru", "Ru", "Ru", "Ru", "Ru", "Ru", "Ru", "Ru", "Ru", "Ru", "Ru", "Ru", "Ru", "Ru", "Ru", "Ru", "Ru", "Ru", "Ru", "Ru", "Ru", "Ru", "Ru", "Ru", "Ru", "Ru", "Ru", "Ru", "Ru", "Ru", "Ru", "Ru", "Ru", "Ru", "Ru", "Ru", "Ru", "Ru", "Ru", "Ru", "Ru", "Ru", "Ru", "Ru", "Ru", "Ru", "Ru", "Ru", "Ru", "Ru", "Ru", "Ru", "Ru", "Ru", "Ru", "Ru", "Ru", "Ru", "Ru", "Ru", "Ru", "Ru", "Ru", "Ru", "Ru", "Ru", "Ru", "Ru", "Ru", "Ru", "Ru", "Ru", "Ru", "Ru", "Ru", "Ru", "Ru", "Ru", "Ru", "Ru", "Ru", "Ru", "Ru", "Ru", "Ru", "Ru", "Ru", "Ru", "Ru", "Ru", "Ru", "Ru", "Ru", "Ru", "Ru", "Ru", "Ru", "Ru", "Ru", "Ru", "Ru", "Ru", "Ru", "Ru", "Ru", "Ru", "Ru", "Ru", "Ru", "Ru", "Ru", "Ru", "Ru", "Ru", "Ru", "Ru", "Ru", "Ru", "Ru", "Ru", "Ru", "Ru", "Ru", "Ru", "Ru", "Ru", "Ru", "Ru", "Ru", "Ru", "Ru", "Ru", "Ru", "Ru", "Ru", "Ru", "Ru", "Ru", "Ru", "Ru", "Ru", "Ru", "Ru", "Ru"], "positions_A": [[1.643, 0.9, 19.44], [2.552, 3.9, 22.483], [0.637, 2.038, 22.89], [3.128, 4.244, 19.723], [0.26, 5.664, 19.549], [2.665, 7.968, 22.44], [0.933, 6.092, 21.953], [3.435, 7.613, 19.95], [0.396, 9.014, 19.335], [2.613, 11.88, 21.775], [0.942, 9.898, 21.637], [3.398, 11.582, 19.151], [5.294, 5.709, 19.72], [6.744, 7.578, 23.296], [5.047, 5.747, 22.462], [7.189, 7.659, 20.763], [5.347, 9.221, 19.66], [6.388, 12.29, 22.238], [4.722, 10.199, 21.933], [6.656, 12.157, 19.474], [4.484, 15.037, 19.583], [6.597, 16.652, 22.782], [4.626, 14.998, 22.032], [7.384, 17.203, 20.365], [9.522, 6.112, 19.643], [10.736, 8.157, 23.491], [8.961, 6.209, 23.632], [10.63, 8.319, 20.867], [8.664, 9.674, 20.098], [10.138, 12.507, 22.552], [8.329, 10.579, 22.492], [10.244, 12.015, 19.992], [7.747, 14.657, 19.584], [10.527, 17.83, 22.116], [8.48, 14.401, 21.95], [10.585, 16.372, 19.16], [0.017, -0.032, 17.547], [6.01, 15.227, 17.491], [0.984, 2.566, 17.482], [6.985, 4.671, 17.529], [2.068, 4.974, 17.686], [7.969, 7.237, 17.566], [3.053, 7.609, 17.557], [8.952, 9.772, 17.488], [4.004, 10.119, 17.505], [9.952, 12.278, 17.531], [5.003, 12.649, 17.819], [10.956, 14.853, 17.528], [2.459, 12.178, 17.182], [8.419, 14.326, 17.137], [3.414, 1.63, 17.184], [9.388, 3.82, 17.205], [4.439, 4.196, 17.183], [10.373, 6.38, 17.156], [5.442, 6.725, 17.198], [11.342, 8.913, 17.2], [6.434, 9.246, 17.182], [0.523, 7.078, 17.217], [7.398, 11.82, 17.231], [1.491, 9.615, 17.115], [0.537, 11.405, 15.534], [6.476, 13.58, 15.534], [1.527, 0.891, 15.534], [7.466, 3.066, 15.534], [2.517, 3.429, 15.534], [8.456, 5.604, 15.534], [3.506, 5.967, 15.534], [9.446, 8.142, 15.534], [4.496, 8.505, 15.534], [10.435, 10.68, 15.534], [5.486, 11.042, 15.534], [11.425, 13.218, 15.534], [2.936, 10.526, 15.179], [8.875, 12.702, 15.179], [3.926, 13.064, 15.179], [9.865, 15.239, 15.179], [4.916, 2.55, 15.179], [10.855, 4.725, 15.179], [5.906, 5.088, 15.179], [11.845, 7.263, 15.179], [6.895, 7.626, 15.179], [0.956, 5.45, 15.179], [7.885, 10.164, 15.179], [1.946, 7.988, 15.179], [1.074, 9.758, 13.458], [7.013, 11.933, 13.458], [2.064, 12.296, 13.458], [8.003, 14.471, 13.458], [3.054, 1.782, 13.458], [8.993, 3.957, 13.458], [4.044, 4.32, 13.458], [9.982, 6.495, 13.458], [5.033, 6.858, 13.458], [10.972, 9.033, 13.458], [6.023, 9.396, 13.458], [0.084, 7.22, 13.458], [3.473, 8.879, 13.113], [9.412, 11.055, 13.113], [4.463, 11.417, 13.113], [10.402, 13.592, 13.113], [5.453, 13.955, 13.113], [11.392, 16.13, 13.113], [6.443, 3.441, 13.113], [0.504, 1.266, 13.113], [7.432, 5.979, 13.113], [1.493, 3.804, 13.113], [8.422, 8.517, 13.113], [2.483, 6.342, 13.113], [1.611, 8.111, 11.408], [7.55, 10.286, 11.408], [2.601, 10.649, 11.408], [8.54, 12.824, 11.408], [3.591, 13.187, 11.408], [9.53, 15.362, 11.408], [4.58, 2.673, 11.408], [10.52, 4.848, 11.408], [5.57, 5.211, 11.408], [11.509, 7.386, 11.408], [6.56, 7.749, 11.408], [0.621, 5.573, 11.408], [4.01, 7.232, 11.063], [9.949, 9.408, 11.063], [5.0, 9.77, 11.063], [10.939, 11.946, 11.063], [5.99, 12.308, 11.063], [0.051, 10.133, 11.063], [6.98, 14.846, 11.063], [1.041, 12.671, 11.063], [7.969, 4.332, 11.063], [2.03, 2.157, 11.063], [8.959, 6.87, 11.063], [3.02, 4.695, 11.063], [2.148, 6.464, 9.319], [8.087, 8.64, 9.319], [3.138, 9.002, 9.319], [9.077, 11.178, 9.319], [4.128, 11.54, 9.319], [10.067, 13.715, 9.319], [5.118, 14.078, 9.319], [11.056, 16.253, 9.319], [6.107, 3.564, 9.319], [0.168, 1.389, 9.319], [7.097, 6.102, 9.319], [1.158, 3.926, 9.319], [4.547, 5.586, 8.995], [10.486, 7.761, 8.995], [5.537, 8.123, 8.995], [11.476, 10.299, 8.995], [6.527, 10.661, 8.995], [0.588, 8.486, 8.995], [7.517, 13.199, 8.995], [1.578, 11.024, 8.995], [8.506, 15.737, 8.995], [2.567, 13.562, 8.995], [9.496, 5.223, 8.995], [3.557, 3.048, 8.995], [2.685, 4.817, 7.327], [8.624, 6.993, 7.327], [3.675, 7.355, 7.327], [9.614, 9.531, 7.327], [4.665, 9.893, 7.327], [10.604, 12.068, 7.327], [5.654, 12.431, 7.327], [11.593, 14.606, 7.327], [6.644, 14.969, 7.327], [0.705, 12.794, 7.327], [7.634, 4.455, 7.327], [1.695, 2.28, 7.327], [5.084, 3.939, 7.037], [11.023, 6.114, 7.037], [6.074, 6.476, 7.037], [0.135, 4.301, 7.037], [7.064, 9.014, 7.037], [1.125, 6.839, 7.037], [8.054, 11.552, 7.037], [2.115, 9.377, 7.037], [9.043, 14.09, 7.037], [3.104, 11.915, 7.037], [10.033, 16.628, 7.037], [4.094, 14.453, 7.037]]}}], "notes_on_the_results": {"notes": ["in the first cell, the atoms of the sheet's lowest plane lie from 1.76 to 2.54 Å over the contact's top plane, and the barriers are means over places that differ by up to 0.77 eV", "in the second cell, the atoms of the sheet's lowest plane lie from 1.77 to 2.54 Å over the contact's top plane, and the barriers are means over places that differ by up to 0.76 eV", "a bond in the sheet has changed by over 10%, so the barriers only say where the free sheet's edges would lie"]}, "run_times": ["starting structure from the learned potential PET-MAD, 2 runs (156 to 180 atoms): 147 to 176 s each on 16 vCPUs (Intel Xeon).", "r²SCAN+rVV10 relaxation in our DFT code, 3 runs (156 to 180 atoms): 4,322 to 5,500 s each on 60 vCPUs (Intel Xeon).", "r²SCAN+rVV10 single point in our DFT code, 2 runs (156 to 180 atoms): 423 to 434 s each on 60 vCPUs (AMD EPYC, Intel Xeon).", "r²SCAN+rVV10 single points on the whole and its two parts in our DFT code, 2 runs (156 to 180 atoms): 543 to 1,222 s each on 60 vCPUs (AMD EPYC, Intel Xeon)."]}